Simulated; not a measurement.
{"material": "amorphous Al₃₉Si₃₁Hf₂₁Zr₉ oxide", "nominal_atomic_percent": {"Al": 13.9, "Hf": 7.49, "O": 64.35, "Si": 11.05, "Zr": 3.21}, "how_its_cells_were_made": "The learned potential PET-MAD-S 1.6 cooled 6 melts of about 100 atoms (starting temperature 3900 to 4500 K) at 86 to 99 K/ps, with its pressure corrected to DFT's, to 45% of their starting temperature, and then to 300 K in a few ps. VASP, in r²SCAN+rVV10 without spin, then relaxed each glass's atoms and volume at 0 K. Springs kept the hot anions from pairing. So fast a quench leaves more disorder than a real glass has, and the composition may really crystallise or unmix.", "cell": "Number 1 of 6. One cell's values scatter about the glass's.", "atoms_in_the_cell": {"Al": 14, "Hf": 8, "O": 65, "Si": 11, "Zr": 3}, "structure": {"method": "A learned potential's quench, last relaxed in r²SCAN+rVV10 by our DFT code.", "cubic_cell_side_angstrom": 10.676, "positions_angstrom": {"Al": [[8.48, 10.31, 8.61], [2.38, 1.8, 5.17], [0.0, 0.01, 6.14], [7.96, 5.4, 2.36], [0.74, 1.91, 2.25], [0.07, 5.58, 4.09], [6.27, 2.08, 9.21], [1.06, 10.04, 8.44], [4.38, 6.65, 6.55], [2.87, 9.28, 5.68], [0.93, 6.97, 9.33], [0.69, 3.67, 10.22], [6.7, 8.58, 7.42], [3.95, 3.18, 0.08]], "Hf": [[2.45, 4.12, 3.07], [9.28, 6.45, 6.6], [3.52, 8.42, 0.01], [2.83, 10.53, 2.74], [9.76, 2.85, 4.82], [5.73, 2.67, 2.25], [5.66, 6.07, 0.46], [4.82, 3.33, 6.15]], "O": [[4.32, 5.64, 3.38], [5.25, 0.86, 8.56], [7.34, 10.33, 6.99], [9.86, 1.62, 3.08], [10.27, 7.22, 4.79], [3.15, 3.44, 4.96], [7.29, 1.47, 2.23], [5.52, 2.39, 0.11], [9.17, 9.76, 10.51], [8.16, 4.99, 7.45], [2.85, 0.01, 8.62], [8.4, 1.55, 5.48], [6.47, 4.55, 1.57], [5.51, 8.17, 10.56], [4.39, 9.1, 3.18], [10.14, 8.65, 2.47], [0.11, 7.17, 0.27], [8.48, 3.67, 2.96], [5.27, 7.66, 7.56], [10.59, 6.92, 7.95], [3.59, 5.23, 7.45], [1.43, 9.72, 6.71], [6.67, 9.61, 1.93], [9.98, 9.85, 4.84], [7.53, 6.79, 1.13], [2.81, 2.34, 9.77], [1.62, 5.66, 1.75], [5.96, 3.49, 8.03], [9.79, 4.78, 5.38], [3.94, 6.89, 1.23], [5.87, 1.68, 5.94], [1.63, 8.76, 4.02], [4.82, 0.82, 2.77], [3.89, 3.42, 1.79], [4.26, 9.93, 6.62], [1.31, 8.73, 9.59], [1.56, 4.97, 9.31], [0.93, 0.42, 10.01], [3.4, 1.84, 6.81], [9.76, 5.9, 2.54], [4.11, 4.78, 10.09], [5.38, 5.38, 5.75], [7.76, 3.59, 9.68], [9.23, 2.17, 0.68], [7.06, 5.97, 3.77], [10.15, 4.73, 0.27], [0.59, 1.68, 5.66], [1.32, 3.01, 1.05], [2.82, 0.14, 4.73], [2.2, 1.92, 3.27], [2.27, 8.66, 1.6], [7.96, 1.27, 9.19], [1.0, 0.21, 1.9], [3.39, 10.64, 0.47], [6.43, 5.8, 9.35], [7.91, 7.74, 6.52], [3.48, 7.62, 5.36], [6.58, 10.33, 4.47], [1.82, 5.86, 4.15], [0.5, 3.76, 3.58], [10.33, 2.77, 9.1], [7.43, 8.96, 9.01], [5.74, 3.59, 4.12], [2.88, 6.99, 9.3], [10.06, 10.5, 7.82]], "Si": [[4.07, 0.51, 7.55], [2.51, 0.79, 10.05], [10.62, 8.64, 4.02], [7.06, 0.62, 5.7], [0.09, 5.84, 1.23], [3.1, 5.4, 8.97], [7.1, 4.61, 8.54], [5.7, 5.26, 4.15], [8.94, 2.47, 9.79], [5.71, 10.12, 3.12], [8.66, 2.24, 2.18]], "Zr": [[0.25, 9.36, 0.75], [2.98, 7.26, 3.18], [7.45, 8.67, 0.41]]}}, "density": {"method": "The volume that VASP's r²SCAN+rVV10 gave after the learned potential's quench.", "known_error": "It was 4% from the measured density (root mean square) in 45 oxide glasses and dense films.", "g_per_cm3": 4.68}, "thermal_conductivity": {"method": "Calculated by the harmonic theory of Allen and Feldman, in r²SCAN+rVV10 without spin, by our plane-wave PAW DFT code. That relaxed the cell's atoms again at its volume, to 0.003 eV/Å, and found its force constants by perturbation theory, at 500 eV and Γ. They were interpolated to 4×4×4 wavevectors, with the long-ranged forces of the Born charges. A mode's diffusivity sums its couplings to the others by the heat flux, and we gave that sum's delta function a Gaussian's standard deviation of 1.4 meV, which is four spacings of the lower half of the modes. The modes have Bose–Einstein statistics, and the structure is frozen at every temperature. Anharmonicity, the long free paths of sound waves, any electrons' heat and a film's interfaces are left out.", "known_error": "It usually reads low, and it failed its check on films. For about 55 bulk oxide glasses at room temperature, it gave a median 0.8 of the measured value, and 0.65 to 1.1 for eight in ten. About a quarter of those were measured as diffusivities, which we multiplied by our own heat capacities. For 19 oxide and nitride films the median was 0.8 too, but that range was 0.5 to 1.6, and it predicted the changes between one laboratory's films no better than assuming none. In–Zn and In–Ga–Zn oxides read 0.45 to 0.75, and no oxide of Hf or Zr could be checked. Other temperatures are nearly unchecked, and the cold values can be much lower still, as Si₃N₄'s was at 100 K.", "at_300_k_w_per_m_k": 0.866, "along_x_y_and_z_at_300_k_w_per_m_k": [0.871, 0.882, 0.846], "by_temperature_w_per_m_k": {"100 K": 0.38, "150 K": 0.561, "200 K": 0.695, "250 K": 0.794, "300 K": 0.866, "400 K": 0.962, "500 K": 1.02, "600 K": 1.05}}, "dielectric_response": {"method": "Perturbation theory in r²SCAN+rVV10 by our DFT code, on a shifted 2×2×2 mesh, with the ions' part from the harmonic modes at Γ. One soft mode can dominate that part in a cell.", "known_error": "These weren't themselves checked against measurements. In 356 oxide cells both constants were a median 2% above those of a method in VASP, whose static constant erred by about 25% against measured oxides. That one was 1.6 to 1.8 times too high for five of nine films with much La or Zr, and only 0.4 to 0.6 of the four highest measured constants, those of Nb₂O₅, SrTa₂O₆, LaLuO₃ and a bismuth borate.", "electronic_dielectric_constant": 3.14, "static_dielectric_constant": 10.1, "mean_born_charges_e": {"Al": 2.87, "Hf": 4.59, "O": -1.97, "Si": 3.36, "Zr": 4.71}}, "run_times": ["r²SCAN+rVV10 relaxation, perturbation theory with a field and Allen–Feldman sums in our DFT code (101 atoms): 668 s on 16 vCPUs (AMD EPYC)."]}